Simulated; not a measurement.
{"formula": "La8Co2Ni", "space_group": "Cm", "property": "electric field gradients and quadrupole couplings", "method": {"name": "r²SCAN", "program": "our DFT code", "known_error": "In our tests on 74 crystals, 83 quadrupole couplings of various elements lay typically 10% from the measured ones, and within 25% four times in five, though small ones can be far off."}, "notes": ["The gradients are for atoms at rest. Vzz is the tensor's principal value of largest size. A coupling is the size of eQVzz/h, for the isotope's tabulated quadrupole moment Q (Stone, IAEA, INDC(NDS)-0833, 2021). A site's number counts its element's sites in the structure's order.", "The gradient at Ni is less sure than the known error says. In our repeats of gradients over 0.3 × 10²¹ V/m² that passed our other checks, our DFT code's and VASP's sizes differed by over a quarter at 17 of 48 sites of Ni and 12 of 44 of Ir, against 4% of all others.", "The remaining notes are on the crystal's structure and ground state.", "r²SCAN puts the magnetic metals Cr, Fe and Co too low in energy beside many of their compounds, so one that has been made can seem unstable, most of all where that element is among its competing phases."], "caution": "Some of these results are doubtful; see the notes after them.", "structure": {"cell": {"a": 9.017, "b": 11.434, "c": 6.779, "beta": 109.63}, "sites": [["La", "2a", 0, 0, 0], ["La", "2a", 0.2625, 0, 0.5404], ["La", "4b", 0.128, 0.3192, 0.7448], ["La", "4b", 0.331, 0.3541, 0.3964], ["La", "4b", 0.4218, 0.1477, 0.1107], ["Co", "4b", 0.1341, 0.1904, 0.2779], ["Ni", "2a", 0.6376, 0, -0.0096]], "relaxed_in": "r²SCAN", "starting_structure": "a calculated one from the Alexandria database"}, "values": {"sites": {"La1": {"Vzz_1e21_V_per_m2": 8.11, "asymmetry": 0.54, "isotope": "139La", "quadrupole_coupling_size_MHz": 40.4, "highest_NQR_line_MHz": 8.4}, "La2": {"Vzz_1e21_V_per_m2": -5.54, "asymmetry": 0.63, "isotope": "139La", "quadrupole_coupling_size_MHz": 27.6, "highest_NQR_line_MHz": 5.67}, "La3": {"Vzz_1e21_V_per_m2": 7.67, "asymmetry": 0.57, "isotope": "139La", "quadrupole_coupling_size_MHz": 38.2, "highest_NQR_line_MHz": 7.91}, "La4": {"Vzz_1e21_V_per_m2": 9.75, "asymmetry": 0.51, "isotope": "139La", "quadrupole_coupling_size_MHz": 48.6, "highest_NQR_line_MHz": 10.1}, "La5": {"Vzz_1e21_V_per_m2": -11.6, "asymmetry": 0.41, "isotope": "139La", "quadrupole_coupling_size_MHz": 57.8, "highest_NQR_line_MHz": 12.2}, "Co": {"Vzz_1e21_V_per_m2": -7.69, "asymmetry": 0.33, "Vzz_axis": "at 82° to its shortest bond (to La)", "isotope": "59Co", "quadrupole_coupling_size_MHz": 78.1, "highest_NQR_line_MHz": 16.6}, "Ni": {"Vzz_1e21_V_per_m2": -8.62, "asymmetry": 0.71, "isotope": "61Ni", "quadrupole_coupling_size_MHz": 33.8, "highest_NQR_line_MHz": 18.2}}}, "ground_state": {"method": "r²SCAN", "program": "our DFT code", "energy_above_hull_meV_per_atom": 106, "magnetic_order": "none"}, "notes_on_the_results": {"notes": ["By Löwdin's projections, Co's d orbitals hold 7.96 electrons, and dxy + dx²−y² − (dxz + dyz)/2 − dz² is −0.01, with z along the axis of Vzz. These counts move charge from anions to cations, so they compare only between sites with like neighbours, and to about 0.03 electron. A positive imbalance makes Vzz more positive, but uneven p orbitals, which aren't counted, often outweigh it.", "At La1, La2, La3, La4, La5 and Ni, a coarser mesh of k-points may change the gradient by up to a quarter, or by 0.04 × 10²¹ V/m² where it is small."]}, "run_times": {"this_property": ["Our DFT code, r²SCAN single point with electric field gradients, 2 runs (11 atoms): 21 s (288 k-points) and 1.7 min (576 k-points) on 16 vCPUs.", "Our DFT code, r²SCAN single point (11 atoms, 288 k-points): 72 s on 16 vCPUs (Intel Xeon).", "Together these used 52 vCPU-minutes."]}}